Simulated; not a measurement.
{"formula": "TiCo6Ge6", "space_group": "P6/mmm", "property": "electric field gradients and quadrupole couplings", "method": {"name": "r²SCAN", "program": "dft", "known_error": "In our tests on 74 crystals, none a known magnet or with a U, 83 quadrupole couplings lay typically 10% from the measured ones, but small ones can be far off, and in four salts with nearly degenerate d orbitals Fe's Mössbauer splittings were mostly 1.6 to 3 times too large."}, "notes": ["The gradients are for atoms at rest. Vzz is the tensor's principal value of largest size. A coupling is the size of eQVzz/h, for the isotope's tabulated quadrupole moment Q (Stone, IAEA, INDC(NDS)-0833, 2021). A site's number counts its element's sites in the structure's order.", "The gradients are those of the magnetic state, whose order, uneven filling of the orbitals or slight distortion can give a site a gradient or an asymmetry that the structure's symmetry forbids. Where it makes a site's atoms differ, the largest is given. An NQR line leaves out the hyperfine field of that order, which would split it.", "The remaining notes are on the crystal's structure and ground state.", "r²SCAN puts the magnetic metals Cr, Fe and Co too low in energy beside many of their compounds, so one that has been made can seem unstable, most of all where that element is among its competing phases.", "r²SCAN can give a metal moments that are too large, or that the real one lacks, and can choose the wrong order."], "caution": "Some of these results are doubtful; see the notes after them.", "structure": {"cell": {"a": 4.973, "c": 7.639}, "sites": [["Ti", "1a", 0, 0, 0], ["Co", "6i", 0.5, 0, 0.2489], ["Ge", "2c", "1/3", "2/3", 0], ["Ge", "2d", "1/3", "2/3", 0.5], ["Ge", "2e", 0, 0, 0.335]], "relaxed_in": "r²SCAN", "starting_structure": "a calculated one from the Materials Project"}, "values": {"sites": {"Ti": {"Vzz_1e21_V_per_m2": -4.48, "asymmetry": 0.0, "isotope": "49Ti", "quadrupole_coupling_size_MHz": 26.7, "highest_NQR_line_MHz": 5.73}, "Co": {"Vzz_1e21_V_per_m2": 1.76, "asymmetry": 0.53, "Vzz_axis": "at right angles to c", "isotope": "59Co", "quadrupole_coupling_size_MHz": 17.8, "highest_NQR_line_MHz": 3.71}, "Ge1": {"Vzz_1e21_V_per_m2": -12.2, "asymmetry": 0.0, "isotope": "73Ge", "quadrupole_coupling_size_MHz": 57.7, "highest_NQR_line_MHz": 9.62}, "Ge2": {"Vzz_1e21_V_per_m2": -16.7, "asymmetry": 0.0, "isotope": "73Ge", "quadrupole_coupling_size_MHz": 79.2, "highest_NQR_line_MHz": 13.2}, "Ge3": {"Vzz_1e21_V_per_m2": -7.93, "asymmetry": 0.0, "isotope": "73Ge", "quadrupole_coupling_size_MHz": 37.6, "highest_NQR_line_MHz": 6.26}}}, "ground_state": {"method": "r²SCAN", "program": "dft", "energy_above_hull_meV_per_atom": 76, "magnetic_order": "antiferromagnetic", "kind_of_order_is_decided_in_this_method": false}, "notes_on_the_results": {"notes": ["By Löwdin's projections, Co's d orbitals hold 8.01 electrons, and dxy + dx²−y² − (dxz + dyz)/2 − dz² is +0.01, with z along the axis of Vzz. These counts move charge from anions to cations, so they compare only between sites with like neighbours, and to about 0.03 electron. A positive imbalance makes Vzz more positive, but uneven p orbitals, which aren't counted, often outweigh it.", "At Ti, Ge1, Ge2 and Ge3, a coarser mesh of k-points may change the gradient by up to a quarter, or by 0.04 × 10²¹ V/m² where it is small.", "The remaining notes are on the crystal's structure and ground state.", "The magnetic order is undecided, since the lowest states are too close to rank with confidence."]}, "run_times": {"this_property": ["r²SCAN single point with electric field gradients, 2 runs (26 atoms, spin-polarised): 33 s (243 k-points) and 61 s (484 k-points) on 16 vCPUs (AMD EPYC).", "r²SCAN single point (26 atoms, 400 k-points, spin-polarised): 38 s on 16 vCPUs (AMD EPYC).", "Together these used 35 vCPU-minutes."]}}